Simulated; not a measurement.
{"material": "amorphous SiO₂/largely crystalline HfO₂ with an oxide layer of 75% Mg and 25% La", "family": "dipole layers between amorphous silica and largely crystalline hafnia", "design": {"dopant": "La", "codopant": "Mg", "share": 75}, "added_cations_1e14_per_cm2": {"La": 1.81, "Mg": 5.44}, "method": "Learned potentials made this structure. NEP89 quenched the two films, and PET-MAD relaxed them, and then, with every mass set to 25 u, melted the middle of the stack at 5000 K, held it at 3200 K for 4.5 ps, cooled it to 1400 K in 9 ps and then to 100 K, and relaxed it. r²SCAN at 500 eV (PAW, Γ point, dipole correction) then relaxed it for up to 12 steps, towards 0.12 eV/Å. Atoms tagged 0 stayed where the potentials put them, and those tagged 2 moved as one body. The undoped stacks' and crystalline oxides' values were calculated beforehand in the DFT code, with the same PAW files. A threshold shift is the vacuum step of a blank, which is the same stack with a layer of HfO₂, less this stack's.", "check_against_measurements": "This method missed its check: for six elements, differences between mean shifts were 0.32 V off, where 0.25 was allowed and predicting no change gives 0.44. That supports a large change's direction, and not its size. The other quantities are unchecked.", "limits": "There is no silicon channel, gate metal or fixed charge, and the layer was put at the interface by hand. The potentials have no explicit long-range electrostatics. PET-MAD's energies favour large dipoles more than r²SCAN's do, so it probably exaggerates differences between layers. The slab's free faces can set its gap. The melt's height is fixed by an assumed volume for each oxide, which the added thickness mostly repeats.", "note": "This is one small glass. Its step scatters from glass to glass by 0.6 to 1.2 V, depending on the layer, so only the mean of many is a prediction. A state's shares are as the DFT code divides it among the atoms, and another division would give other shares.", "zero_of_the_shifts": "The blank only adds HfO₂ to HfO₂, which should shift nothing, yet its vacuum step lies 0.26 ± 0.05 V from that of the stack with no layer, for an unknown cause. So the zero of these shifts is unsure by about that much, and those from the blank were mostly more negative than the measured ones.", "threshold_shift_of_all_cells_V": {"mean": -0.414, "standard_error": 0.083, "cells": 127, "mean_from_the_stack_with_no_layer": -0.152}, "r2SCAN": {"vacuum_step_hafnia_less_silica_eV": -0.146, "slab_gap_eV": 3.934, "highest_filled_state_shares": {"O": 0.95, "Si": 0.0, "Hf": 0.05, "Mg": 0.0, "La": 0.0}, "lowest_empty_state_shares": {"O": 0.62, "Si": 0.22, "Hf": 0.04, "Mg": 0.04, "La": 0.08}, "threshold_shift_V": -0.83, "largest_force_left_eV_per_angstrom": 0.656, "dopants": {"La": {"effective_coordination_number": 4.32, "oxygen_bond_angstrom": 2.378, "share_of_its_oxygens_on_Si": 0.78, "share_of_its_oxygens_on_Hf": 0.22}, "Mg": {"effective_coordination_number": 3.81, "oxygen_bond_angstrom": 2.022, "share_of_its_oxygens_on_Si": 0.7, "share_of_its_oxygens_on_Hf": 0.4}}, "Si_O_Si_bridges": 39, "oxygens_on_one_Si": 18, "O_O_bonds": 0}, "structure_from_the_learned_potentials": {"cell_angstrom": [10.5, 10.5, 29.0], "elements": "O O O O O O Si O Si Si Si O O O O O Si Si Si O O O O O O Si Si Si O O O Si O O O O Si O O O O Si O O O O Si Si O O Si Si O O Si O O O O O Si Si Si Si O O O Si O O O Si O O Hf O O Hf O Hf O O O Hf O Hf O O O O Hf O Hf Hf Hf Hf O O O O O O Hf O O O Hf O Hf O O O O Hf O O Hf Hf O O O Hf O O Hf O Hf O O O Hf Hf O O O Hf Hf O O O O Hf O O O O Mg O Mg O O Mg O La Mg O O Mg La O Mg", "tags": "10111001101101000101001001100010000101111001000010001111001111100101010121112212222122111221211121121122211112112222121221122112211122122111222111111111111111111", "positions_angstrom": [[7.898, 2.39, 10.403], [5.072, 6.774, 6.765], [2.681, 2.815, 13.887], [9.922, 2.906, 17.513], [10.218, 6.876, 12.144], [7.881, 7.636, 6.428], [1.552, 8.604, 6.77], [5.806, 8.77, 10.968], [3.072, 5.282, 10.001], [4.148, 9.952, 6.603], [8.899, 2.92, 14.674], [3.995, 6.002, 11.107], [2.979, 3.093, 6.672], [1.952, 5.124, 13.008], [3.766, 5.393, 8.495], [9.77, 1.144, 8.86], [4.413, 2.364, 6.904], [4.897, 6.256, 15.0], [8.202, 1.289, 9.263], [2.652, 3.784, 10.443], [1.189, 4.68, 8.254], [5.832, 3.13, 6.596], [1.39, 0.867, 12.337], [2.469, 7.542, 7.635], [9.342, 5.638, 5.707], [10.372, 7.828, 13.505], [4.36, 9.602, 11.45], [9.357, 4.074, 6.153], [6.7, 7.83, 8.619], [0.802, 9.751, 7.634], [1.576, 6.173, 10.081], [0.252, 5.694, 9.115], [4.373, 0.968, 6.055], [9.897, 6.681, 8.115], [2.63, 5.498, 6.172], [8.371, 7.906, 10.52], [3.447, 0.871, 9.057], [8.666, 4.502, 15.006], [0.525, 9.95, 10.305], [7.023, 10.203, 14.307], [1.417, 7.775, 13.979], [7.42, 2.819, 6.876], [1.883, 1.278, 8.874], [7.65, 5.96, 12.012], [0.444, 3.66, 6.066], [4.423, 2.023, 8.492], [1.805, 4.212, 6.797], [0.62, 0.262, 8.873], [9.316, 0.856, 11.732], [3.784, 10.035, 8.195], [9.432, 7.019, 6.574], [6.34, 7.835, 7.042], [3.238, 8.557, 11.717], [9.609, 5.348, 10.231], [7.125, 8.762, 9.912], [9.313, 7.222, 14.551], [8.34, 2.939, 5.467], [7.462, 1.465, 7.809], [10.175, 9.317, 12.884], [3.935, 0.392, 10.53], [5.885, 0.636, 13.689], [8.916, 6.516, 11.214], [2.627, 4.405, 14.291], [3.541, 6.37, 7.22], [8.438, 3.956, 7.552], [7.586, 10.295, 9.681], [2.795, 9.296, 5.898], [8.091, 1.892, 11.965], [5.598, 9.187, 6.478], [5.061, 1.405, 14.851], [0.24, 7.899, 6.031], [0.164, 10.432, 11.84], [7.855, 3.114, 21.514], [7.842, 2.099, 15.589], [10.184, 8.544, 18.09], [0.916, 7.705, 16.68], [7.854, 10.115, 21.515], [4.016, 1.361, 22.012], [8.736, 2.962, 12.998], [1.351, 6.61, 23.107], [7.898, 1.363, 23.472], [10.383, 6.612, 21.713], [10.382, 3.111, 21.715], [3.1, 2.98, 19.048], [2.645, 4.86, 23.483], [1.351, 3.11, 23.107], [9.179, 1.456, 19.894], [6.632, 1.486, 12.493], [6.117, 9.615, 19.38], [7.898, 4.862, 23.47], [6.605, 3.109, 23.101], [8.596, 9.727, 17.426], [9.268, 4.861, 21.999], [10.401, 3.095, 19.433], [5.315, 5.243, 18.12], [4.993, 8.482, 18.278], [0.205, 1.36, 23.527], [4.631, 3.415, 17.683], [3.708, 6.668, 17.959], [5.459, 1.359, 23.533], [7.067, 1.244, 17.993], [5.789, 5.918, 16.289], [1.351, 10.109, 23.107], [0.204, 4.861, 23.529], [2.605, 6.614, 21.526], [9.367, 4.834, 19.933], [7.854, 10.398, 19.352], [1.506, 4.592, 19.033], [0.87, 1.441, 16.554], [10.381, 10.11, 21.716], [7.238, 4.632, 18.372], [1.396, 1.786, 19.356], [5.129, 10.11, 21.72], [6.605, 6.609, 23.1], [2.646, 1.363, 23.484], [5.458, 8.359, 23.532], [2.378, 8.653, 15.797], [9.268, 1.36, 22.0], [5.768, 9.286, 16.643], [2.603, 3.115, 21.524], [7.856, 6.614, 21.514], [2.426, 6.472, 19.441], [1.205, 8.156, 19.388], [2.646, 8.362, 23.481], [4.018, 8.36, 22.01], [8.914, 8.46, 19.779], [8.067, 6.298, 19.336], [5.458, 4.86, 23.532], [7.897, 8.362, 23.469], [2.528, 2.264, 17.055], [2.37, 10.158, 19.33], [7.139, 0.087, 16.301], [0.204, 8.359, 23.529], [5.129, 3.11, 21.72], [1.896, 0.063, 15.259], [6.605, 10.109, 23.102], [9.269, 8.36, 21.999], [3.667, 8.446, 19.926], [3.779, 1.202, 19.778], [6.204, 6.933, 18.958], [5.13, 6.609, 21.718], [4.016, 4.86, 22.011], [2.603, 10.116, 21.525], [3.972, 4.848, 19.835], [1.851, 4.653, 15.656], [9.222, 6.755, 17.802], [5.677, 6.639, 11.853], [3.812, 7.434, 15.185], [4.127, 2.733, 15.915], [4.19, 4.772, 14.645], [0.73, 10.344, 17.849], [2.298, 6.936, 12.147], [3.201, 9.45, 17.592], [1.145, 3.198, 11.92], [7.827, 2.95, 17.485], [5.892, 6.581, 13.779], [10.398, 2.331, 14.928], [2.858, 0.856, 13.716], [10.422, 5.529, 16.218], [4.621, 10.38, 12.904], [7.782, 6.041, 14.042]]}, "structure_after_r2SCAN": {"cell_angstrom": [10.5, 10.5, 29.0], "elements": "O O O O O O Si O Si Si Si O O O O O Si Si Si O O O O O O Si Si Si O O O Si O O O O Si O O O O Si O O O O Si Si O O Si Si O O Si O O O O O Si Si Si Si O O O Si O O O Si O O Hf O O Hf O Hf O O O Hf O Hf O O O O Hf O Hf Hf Hf Hf O O O O O O Hf O O O Hf O Hf O O O O Hf O O Hf Hf O O O Hf O O Hf O Hf O O O Hf Hf O O O Hf Hf O O O O Hf O O O O Mg O Mg O O Mg O La Mg O O Mg La O Mg", "tags": "10111001101101000101001001100010000101111001000010001111001111100101010121112212222122111221211121121122211112112222121221122112211122122111222111111111111111111", "positions_angstrom": [[7.923, 2.458, 10.328], [5.072, 6.774, 6.765], [3.038, 3.03, 13.833], [10.018, 3.013, 17.292], [10.197, 6.973, 12.11], [7.881, 7.636, 6.428], [1.552, 8.604, 6.77], [5.802, 8.818, 10.919], [3.037, 5.31, 9.994], [4.148, 9.952, 6.603], [9.026, 3.142, 14.528], [3.975, 6.051, 11.067], [2.979, 3.093, 6.672], [1.71, 5.171, 13.027], [3.766, 5.393, 8.495], [9.77, 1.144, 8.86], [4.413, 2.364, 6.904], [4.979, 6.649, 14.725], [8.202, 1.289, 9.263], [2.574, 3.842, 10.473], [1.189, 4.68, 8.254], [5.832, 3.13, 6.596], [1.456, 0.983, 12.273], [2.469, 7.542, 7.635], [9.342, 5.638, 5.707], [10.441, 7.935, 13.446], [4.396, 9.633, 11.428], [9.357, 4.074, 6.153], [6.7, 7.83, 8.619], [0.802, 9.751, 7.634], [1.568, 6.228, 10.035], [0.252, 5.694, 9.115], [4.373, 0.968, 6.055], [9.897, 6.681, 8.115], [2.63, 5.498, 6.172], [8.343, 7.885, 10.512], [3.447, 0.871, 9.057], [8.813, 4.695, 14.932], [0.535, 9.972, 10.311], [7.186, 10.307, 14.102], [1.497, 7.857, 13.875], [7.42, 2.819, 6.876], [1.883, 1.278, 8.874], [7.674, 5.912, 12.036], [0.444, 3.66, 6.066], [4.423, 2.023, 8.492], [1.805, 4.212, 6.797], [0.62, 0.262, 8.873], [9.394, 1.014, 11.714], [3.784, 10.035, 8.195], [9.432, 7.019, 6.574], [6.34, 7.835, 7.042], [3.255, 8.616, 11.702], [9.621, 5.348, 10.241], [7.121, 8.766, 9.913], [9.44, 7.386, 14.561], [8.34, 2.939, 5.467], [7.462, 1.465, 7.809], [10.224, 9.444, 12.877], [3.953, 0.427, 10.52], [5.987, 0.712, 13.578], [8.905, 6.515, 11.222], [2.842, 4.643, 14.087], [3.541, 6.37, 7.22], [8.438, 3.956, 7.552], [7.614, 10.3, 9.698], [2.795, 9.296, 5.898], [8.135, 2.039, 11.903], [5.598, 9.187, 6.478], [5.216, 1.462, 14.792], [0.24, 7.899, 6.031], [0.22, 10.539, 11.825], [7.928, 3.24, 21.287], [8.039, 2.211, 15.392], [10.266, 8.616, 17.888], [1.11, 7.752, 16.585], [7.928, 10.241, 21.288], [4.089, 1.487, 21.784], [8.787, 3.17, 12.859], [1.424, 6.736, 22.879], [7.972, 1.489, 23.244], [10.456, 6.738, 21.485], [10.455, 3.237, 21.487], [3.152, 3.12, 18.896], [2.719, 4.986, 23.255], [1.424, 3.236, 22.88], [9.236, 1.586, 19.657], [6.664, 1.652, 12.408], [6.2, 9.739, 19.196], [7.971, 4.988, 23.242], [6.679, 3.235, 22.874], [8.726, 9.84, 17.211], [9.342, 4.987, 21.772], [10.471, 3.215, 19.235], [5.336, 5.342, 17.855], [5.088, 8.624, 18.082], [0.278, 1.486, 23.3], [4.664, 3.48, 17.501], [3.798, 6.825, 17.745], [5.532, 1.485, 23.305], [7.147, 1.341, 17.761], [5.668, 5.821, 15.94], [1.425, 10.235, 22.88], [0.277, 4.987, 23.301], [2.678, 6.74, 21.298], [9.411, 4.932, 19.706], [7.942, 10.499, 19.145], [1.556, 4.719, 18.791], [0.894, 1.55, 16.366], [10.454, 10.236, 21.489], [7.266, 4.739, 18.13], [1.443, 1.881, 19.209], [5.202, 10.236, 21.492], [6.678, 6.735, 22.873], [2.719, 1.489, 23.256], [5.531, 8.485, 23.305], [2.447, 8.882, 15.69], [9.342, 1.486, 21.772], [5.94, 9.355, 16.455], [2.677, 3.241, 21.297], [7.929, 6.74, 21.287], [2.518, 6.665, 19.225], [1.266, 8.334, 19.226], [2.719, 8.488, 23.254], [4.091, 8.486, 21.782], [8.976, 8.559, 19.542], [8.139, 6.39, 19.083], [5.531, 4.986, 23.305], [7.971, 8.488, 23.242], [2.511, 2.349, 16.933], [2.426, 10.324, 19.137], [7.268, 0.177, 16.103], [0.277, 8.485, 23.302], [5.202, 3.236, 21.492], [1.967, 0.267, 15.056], [6.679, 10.235, 22.874], [9.342, 8.486, 21.772], [3.735, 8.542, 19.707], [3.848, 1.337, 19.57], [6.295, 7.042, 18.628], [5.203, 6.735, 21.49], [4.089, 4.986, 21.784], [2.677, 10.242, 21.298], [4.029, 4.995, 19.605], [2.408, 4.872, 15.603], [9.385, 6.79, 17.596], [5.68, 6.541, 11.911], [3.98, 7.856, 15.092], [4.084, 2.692, 15.81], [4.193, 5.517, 13.77], [0.817, 10.432, 17.593], [2.373, 6.979, 12.161], [3.325, 9.65, 17.409], [1.005, 3.283, 11.974], [7.907, 3.06, 17.295], [6.141, 7.14, 13.728], [10.589, 2.66, 14.668], [3.016, 1.028, 13.56], [10.762, 5.564, 16.074], [4.702, 10.463, 12.841], [7.878, 6.274, 14.095]]}, "run_times": ["melt and quench of 2 cells with the learned potential PET-MAD, 64 runs (161 atoms): 1,964 to 5,217 s each on 4 vCPUs (AMD EPYC, Intel Xeon).", "r²SCAN relaxation, 127 runs (161 atoms): 102 to 968 s each on 16 vCPUs (AMD EPYC, Intel Xeon).", "HSE06 single point, 4 runs (161 atoms): 380 to 702 s each on 16 vCPUs (AMD EPYC, Intel Xeon)."]}